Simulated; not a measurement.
{"formula": "Ba4LaMn3O12", "space_group": "R-3m", "property": "magnetic moments under pressure", "method": {"name": "r²SCAN+U (U = 1.7 eV on Mn), from cells of slightly less and more volume with the shape and atoms relaxed, at 0 K", "program": "dft", "known_error": "In our tests of r²SCAN on three strongly magnetic metals, the net moment's fall with pressure was within 12% of the measured one in two of them, but three times too small in YFe₂, and in 29 crystals whose d ln m/d ln V was 1 or more, another meta-GGA found no magnetic order in half, and typically differed by a factor of two in the rest."}, "notes": ["The remaining notes are on the crystal's structure and ground state.", "r²SCAN+U can choose the wrong magnetic order, or give one to a crystal that really has none."], "caution": "Some of these results are doubtful; see the notes after them.", "structure": {"cell": {"a": 5.828, "c": 29.748}, "sites": [["Ba", "6c", 0, 0, 0.131], ["Ba", "6c", 0, 0, 0.2737], ["La", "3a", 0, 0, 0], ["Mn", "3b", 0, 0, 0.5], ["Mn", "6c", 0, 0, 0.4137], ["O", "18h", 0.146, 0.854, 0.4598], ["O", "18h", 0.1553, 0.8447, 0.6166]], "relaxed_in": "r²SCAN+U (U = 1.7 eV on Mn)", "starting_structure": "a guess, made by putting other elements into another crystal's structure, and relaxing or resizing it with learned potentials"}, "values": {"log_moment_slope_with_log_volume": 0.48, "hydrostatic_bulk_modulus_GPa": 109}, "ground_state": {"method": "r²SCAN+U", "program": "dft", "energy_above_hull_meV_per_atom": 45, "magnetic_order": "ferromagnetic", "kind_of_order_is_decided_in_this_method": false}, "notes_on_the_results": {"notes": ["With 2% less and more volume (steps of 0.02 in ln V), and the shape and atoms relaxed, in the same magnetic order, the pressure changes by +2.26 and −2.09 GPa, which is a bulk modulus of 109 GPa. Each 1% of volume changes a by 0.33% and c by 0.33%.", "The integral of the spin density's size, which is 0.50 μB per atom, changes by −1.07% when squeezed and by +0.86% when stretched, so d ln m/d ln V is 0.48. The net moment changes by −0.070 and +0.055 μB per formula unit.", "Its elastic constants didn't settle whether the structure is mechanically stable, and these results are for it with its symmetry kept.", "The remaining notes are on the crystal's structure and ground state.", "The magnetic order is undecided, since the lowest states are too close to rank with confidence.", "The ground state's Fermi level lies about 0.2 eV below a gap of about 2.7 eV, with 1 hole between them for every 20 atoms. A functional without exact exchange, or a high symmetry, can spread out a carrier that the real crystal traps.", "The crystal comes out as a metal with its U, which suits insulators: a U favours moments, and an order of charges or orbitals that would open a gap can be missed."]}, "run_times": {"this_property": ["r²SCAN+U relaxation in a fixed cell, 5 runs (20 atoms, 338 k-points, spin-polarised): from 26 s (2 steps) to 58 s (5 steps) on 16 vCPUs (AMD EPYC), summing to 3.4 min."]}}